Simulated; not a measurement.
{"formula": "CaSn(BO3)2", "space_group": "R-3", "property": "Seebeck coefficient against doping and temperature", "of": {"carriers": "holes"}, "method": {"name": "Boltzmann equation at a constant relaxation time, on HSE06's bands with spin–orbit coupling, as our own script fitted them to its levels and r²SCAN's", "program": "The DFT code and BoltzTraP2 26.3.1"}, "notes": ["BoltzTraP2 interpolated the bands from 315 k-points that symmetry leaves distinct, and misses further points near the edges by about 1 meV.", "Each mass is that of one parabolic band with as many holes and the same conductivity or Seebeck coefficient.", "The values without an axis are for grains of all orientations side by side.", "While one sign of carrier conducts, the coefficient depends on how the relaxation time changes with energy, and not on its length. The second set of values has scattering in proportion to the density of states, which in doped crystals missed measurements by more, nearly always falling short, and sometimes had the wrong sign.", "Doping only moves the Fermi level in the static crystal's bands, which is crude at 10²¹ per cm³. Phonon drag and polarons are left out, and whether the crystal can be so doped or so heated isn't calculated.", "The remaining notes are on the crystal's structure and ground state.", "The gap in r²SCAN is typically 20 to 30% too narrow, by our tests."], "caution": "Some of these results are doubtful; see the notes after them.", "structure": {"cell": {"a": 4.868, "c": 16.104}, "sites": [["Ca", "3a", 0, 0, 0], ["Sn", "3b", 0, 0, 0.5], ["B", "6c", 0, 0, 0.2396], ["O", "18f", 0.0292, 0.7331, 0.2419]], "relaxed_in": "r²SCAN", "starting_structure": "a measured one from the Crystallography Open Database"}, "values": {"net_doping_per_cm3": [1e+18, 1e+19, 1e+20, 1e+21], "seebeck_coefficient_microvolt_per_K": {"300 K": [763, 564, 367, 177], "600 K": [835, 637, 439, 242], "900 K": [866, 668, 470, 272]}, "seebeck_coefficient_with_scattering_by_density_of_states_microvolt_per_K": {"300 K": [712, 514, 318, 139], "600 K": [817, 618, 421, 231], "900 K": [858, 660, 462, 266]}, "seebeck_coefficient_by_axis_microvolt_per_K": {"a": {"300 K": [764, 566, 369, 180], "600 K": [839, 641, 443, 247], "900 K": [870, 671, 473, 274]}, "c": {"300 K": [749, 551, 353, 158], "600 K": [795, 597, 398, 198], "900 K": [832, 634, 435, 237]}}, "conductivity_over_relaxation_time_1e18_per_ohm_m_s": {"300 K": [0.009, 0.089, 0.89, 8.2], "600 K": [0.0071, 0.071, 0.7, 6.8], "900 K": [0.0061, 0.061, 0.61, 5.9]}, "conductivity_over_relaxation_time_by_axis_1e18_per_ohm_m_s": {"a": {"300 K": [0.012, 0.12, 1.2, 11], "600 K": [0.0096, 0.096, 0.95, 9.2], "900 K": [0.0084, 0.084, 0.84, 8.2]}, "c": {"300 K": [0.0032, 0.032, 0.32, 2.8], "600 K": [0.002, 0.02, 0.2, 1.8], "900 K": [0.0014, 0.014, 0.14, 1.3]}}, "fermi_level_below_the_valence_band_top_eV": {"300 K": [-0.17, -0.11, -0.05, 0.02], "600 K": [-0.39, -0.28, -0.16, -0.03], "900 K": [-0.63, -0.46, -0.28, -0.09]}, "conductivity_mass_in_electron_masses": {"300 K": [3.1, 3.1, 3.2, 3.4], "600 K": [4.0, 4.0, 4.0, 4.2], "900 K": [4.6, 4.6, 4.7, 4.8]}, "seebeck_mass_in_electron_masses": {"300 K": [8.0, 8.0, 8.0, 7.9], "600 K": [7.0, 7.1, 7.0, 6.9], "900 K": [6.0, 6.0, 6.0, 5.8]}, "highest_power_factor_over_relaxation_time_1e10_W_per_m_K2_s": {"300 K": 26, "600 K": 40, "900 K": 43}, "doping_at_that_power_factor_per_cm3": {"300 K": 1e+21, "600 K": 1e+21, "900 K": 1e+21}, "seebeck_coefficient_at_that_power_factor_microvolt_per_K": {"300 K": 177, "600 K": 242, "900 K": 272}, "gap_of_these_bands_eV": 5.88}, "ground_state": {"method": "r²SCAN", "program": "dft", "energy_above_hull_meV_per_atom": 0, "magnetic_order": "none"}, "notes_on_the_results": {"notes": ["The bands are r²SCAN's, corrected by a fit to HSE06's own levels at 52 k-points. Near the edges the fit misses a point that is left out of it by about 3 meV, on average.", "The bands have a gap of 5.88 eV, against a gap of 4.73 eV in r²SCAN with spin–orbit coupling.", "Within 0.3 eV of their top, the valence bands have maxima at the zone-boundary point k = (0.5, 0, 0.5) (3 valleys). Here k is in the reciprocal axes of the conventional cell. Valleys with a barrier of under 15 meV between them count as one.", "The highest power factor is sought among the dopings of 10¹⁷ to 10²¹ per cm³ that give the coefficient the carriers' own sign, and leave the Fermi level within 0.5 eV of the gap. At 300, 600 and 900 K it is still rising at one of those limits."], "on_the_method": {"known_error": "In our only tests with gaps over 1 eV in r²SCAN, on three oxides and TiCoSb, whose gaps reach 2.2 eV, it fell short of all 14 measured coefficients, typically by a third."}}, "run_times": {"this_property": ["r²SCAN+SOC single point with band energies, 5 runs (10 atoms, 98 k-points): from 5 s (bands at 14 k-points) to 16 s (bands at 132 k-points) on 16 vCPUs (AMD EPYC), summing to 61 s.", "r²SCAN+SOC single point with band energies (10 atoms, 98 k-points, bands at 3 k-points): 12 s on 4 vCPUs (AMD EPYC).", "Gaussian-process model of a hybrid's correction to the bands, 3 runs: 2 s each on 4 vCPUs (Intel Xeon), summing to 6 s.", "HSE06+SOC single point with band energies, 2 runs (10 atoms, 4×4×4 k-mesh, light settings): 53 s (bands at 17 k-points) and 57 s (bands at 21 k-points) on 16 vCPUs (AMD EPYC).", "BoltzTraP2, band interpolation and Boltzmann transport (10 atoms, 8 bands, 315 irreducible k-points): 14 s on 4 vCPUs (Intel Xeon).", "BoltzTraP2, band interpolation and search for valleys (10 atoms, 8 bands, 315 irreducible k-points): 4 s on 4 vCPUs (Intel Xeon).", "Together these used 48 vCPU-minutes."]}}